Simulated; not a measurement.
{"formula": "K2U2MoO10", "space_group": "P2_1/c", "property": "spin–orbit splittings at the band edges", "method": {"name": "r²SCAN with spin–orbit coupling", "program": "dft", "known_error": "In our tests on 11 semiconductors with no atom heavier than tellurium, r²SCAN's split-off energies were typically 5% under the measured ones (in Carrier and Wei, arXiv:cond-mat/0403409), while its gaps are usually too narrow, and its spin splittings have had only one test against measurement (Sakano et al., arXiv:1205.3005)."}, "notes": ["The bands, and so the gap, were made self-consistent with spin–orbit coupling, with no atom moved.", "The crystal has an inversion, which with time reversal keeps every level twofold, so no band's spins are split.", "The remaining notes are on the crystal's structure and ground state.", "Where empty 5f levels set the gap, that in r²SCAN can be far narrower than a hybrid functional's, and we haven't tested it against measurement.", "With spin–orbit coupling a gap in r²SCAN is usually too narrow, so it needn't be nearer the real one than the gap without."], "caution": "The crystal's structure or ground state is in some doubt; see the notes after the results.", "values": {"r²SCAN_gap_without_the_coupling_eV": 2.13, "r²SCAN_gap_with_the_coupling_eV": 1.62, "valence_top_at": "Γ", "conduction_bottom_at": "Γ", "valence_spin_splitting_meV": 0, "valence_spin_splitting_coefficient_α_eV_Å": 0, "conduction_spin_splitting_meV": 0, "conduction_spin_splitting_coefficient_α_eV_Å": 0}, "structure": {"cell": {"a": 8.111, "b": 16.088, "c": 8.324, "beta": 104.9}, "sites": [["K", "4e", 0.0685, 0.0496, 0.2745], ["K", "4e", 0.3173, 0.2389, 0.0735], ["U", "4e", 0.374, 0.5774, 0.5842], ["U", "4e", 0.3917, 0.5741, 0.1069], ["Mo", "4e", 0.139, 0.7393, 0.7906], ["O", "4e", 0.0706, 0.225, 0.2563], ["O", "4e", 0.1675, 0.6773, 0.6238], ["O", "4e", 0.1803, 0.6712, 0.9636], ["O", "4e", 0.186, 0.5131, 0.5077], ["O", "4e", 0.21, -0.005, 0.5906], ["O", "4e", 0.2809, 0.6731, 0.3231], ["O", "4e", 0.4051, 0.5354, 0.8541], ["O", "4e", 0.4346, 0.1488, 0.377], ["O", "4e", 0.4508, 0.1501, 0.8416], ["O", "4e", 0.4788, 0.5428, 0.3696]], "relaxed_in": "r²SCAN", "starting_structure": "a measured one from the Crystallography Open Database"}, "ground_state": {"method": "r²SCAN", "program": "dft", "energy_above_hull_meV_per_atom": 0, "magnetic_order": "none"}, "notes_on_the_results": {"notes": ["Without the coupling, neither edge is a threefold level that lies clear of the other bands, so no split-off energy is given.", "The remaining notes are on the crystal's structure and ground state.", "The ground state's band edges weren't searched for again with spin–orbit coupling, so its gap with that may be too wide."]}, "run_times": {"this_property": ["r²SCAN+SOC single point with band energies (60 atoms, 12 k-points, with a search for the band edges over many further k-points): 87 s on 16 vCPUs (AMD EPYC)."]}}